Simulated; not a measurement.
{"formula": "Ca4AsPO", "space_group": "I4mm", "property": "point defect", "of": {"defect": "Nd on Ca's site", "site": ["Ca", "2a", 0, 0, 0.3455]}, "method": {"name": "r²SCAN supercell at one k-point, searched from several starting structures in PBEsol, corrected for its size, and set against HSE06's band edges, with the 4f electrons of Nd held in the core, as many as Nd³⁺ has", "program": "VASP 6.6.1, with our DFT code for the band edges and the permittivity, and pydefect 0.10.1 for the correction", "known_error": "This sort of defect wasn't checked systematically, but donors' levels deeper than 0.1 eV were 0.4 eV from measured ones on average, and anion vacancies' 0.6 eV; any level at which the 4f shell of Nd gains or loses an electron is missing, and so is any charge that needs one; formation energies were 0.5 eV off for Schottky and Frenkel pairs, nearly all in halides, and a like calculation of neutral oxygen vacancies was 0.8 eV off."}, "notes": ["The 4f electrons of Nd are held in the core, so any band edge, level or trapping that they would bring is left out.", "Only the nearest neighbours are listed, so longer bonds may be left out.", "The remaining notes are on the crystal's structure and ground state.", "The gap in r²SCAN is typically 20 to 30% too narrow, by our tests."], "structure": {"cell": {"a": 4.508, "c": 15.245}, "sites": [["Ca", "2a", 0, 0, 0], ["Ca", "2a", 0, 0, 0.3455], ["Ca", "4b", 0, 0.5, 0.1679], ["As", "2a", 0, 0, 0.8071], ["P", "2a", 0, 0, 0.5342], ["O", "2a", 0, 0, 0.164]], "relaxed_in": "r²SCAN", "starting_structure": "a calculated one from the Alexandria database"}, "values": {"host_band_gap_eV": 2.03, "stable_charges": [1, 0], "transition_levels": [{"charges": "+1/0", "above_valence_band_eV": 1.95, "below_conduction_band_eV": 0.08}], "formation_energy_with_fermi_level_at_valence_band_top_eV": {"+1": -1.14, "0": 0.81, "-1": 3.08}, "formation_energy_with_fermi_level_in_mid_gap_eV": -0.12, "growth_for_these_energies": {"favours_the_defect": "most", "chemical_potentials_from_elements_at_0_K_eV": {"Nd": -0.13, "Ca": 0.0}, "in_equilibrium_with": ["elemental Ca", "solid Ca₄P₂O from the Materials Project", "solid CaO from the Materials Project", "solid Nd₆P₅ from Alexandria"]}, "unpaired_electrons_outside_4f_shells": {"+1": 0, "0": 1}}, "ground_state": {"method": "r²SCAN", "program": "our DFT code", "energy_above_hull_meV_per_atom": 1, "magnetic_order": "none"}, "notes_on_the_results": {"notes": ["Charges from +1 to −1 were calculated, in a supercell of 49 atoms whose images lie 10.1 Å apart. There, at one mean-value k-point, away from Γ, VASP relaxed 13 defect structures with PBEsol, and then, with r²SCAN, the best at each charge that the defect held. A relaxation stops, often at its first step in the second functional, once it is predicted to gain under 4 meV more in the first or 8 meV in the second, and that gain is counted. One that runs out of steps may have up to 50 meV left. The size correction (after Kumagai and Oba) uses a static permittivity of 21 to 24 by axis. Of three sites it is on the one that is lowest at a charge of +1, by 0.01 and 0.35 eV in PBEsol. Its other charges were started only there, and on another site its levels may differ.", "Aligned by the mean electrostatic potential, HSE06's valence-band top lies 0.26 eV below r²SCAN's, and its conduction-band bottom 0.14 eV above r²SCAN's, whose gap is 1.63 eV with the supercell's settings. Unless it is said below, a deep level stays put while those edges move, so its depth changes by that edge's shift.", "No negative state was found to be stable in the gap (though the crossing (0/−1) lies only 0.24 eV inside the conduction band).", "At a charge of +1, it has 1 O at 2.78 Å, 1 P at 2.82 Å and 4 As at 3.19 Å, where Ca had 1 O at 2.77 Å, 1 P at 2.88 Å and 4 As at 3.24 Å. At a charge of 0, with one unpaired electron and 44% of the atoms' spin on one Nd, it has 1 O at 2.81 Å, 1 P at 2.83 Å and 4 As at 3.23 Å, where Ca had 1 O at 2.77 Å, 1 P at 2.88 Å and 4 As at 3.24 Å.", "O₂ is taken as no richer than at 1000 K and 1 bar, and all else is at 0 K. With the Fermi level less than 1.14 eV above the valence-band top its energy is below zero, so it would form until it had pushed the Fermi level back."]}, "run_times": {"this_property": ["Our DFT code, r²SCAN single point (7 atoms, 75 k-points): 5 s on 4 vCPUs (Intel Xeon).", "Our DFT code, HSE06 single point with band energies (7 atoms, 75 k-points, bands at 1 k-point): 16 s on 16 vCPUs (AMD EPYC).", "Our DFT code, r²SCAN single point with band energies (7 atoms, 147 k-points, bands at 4 k-points): 6 s on 4 vCPUs (Intel Xeon).", "Our DFT code, r²SCAN DFPT Γ-point phonons, permittivity and Born charges with their ground state (7 atoms, 100 k-points, 600-point k-mesh for the density and further k-points of its own for the field's response): 45 s on 16 vCPUs (Intel Xeon).", "pydefect, finite-size charge corrections, 14 runs: 2 to 3 s each on 4 vCPUs, summing to 33 s.", "Its runs, timed or not, include those on the perfect crystal, and any on an element, but not those behind its hull of competing phases."]}}